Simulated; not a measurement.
{"formula": "Ti5Ga2As", "space_group": "Amm2", "property": "electric field gradients and quadrupole couplings", "method": {"name": "r²SCAN", "program": "dft", "known_error": "In our tests on 74 crystals, 83 quadrupole couplings of various elements lay typically 10% from the measured ones, and within 25% four times in five, though small ones can be far off."}, "notes": ["The gradients are for atoms at rest. Vzz is the tensor's principal value of largest size. A coupling is the size of eQVzz/h, for the isotope's tabulated quadrupole moment Q (Stone, IAEA, INDC(NDS)-0833, 2021). A site's number counts its element's sites in the structure's order."], "caution": "Some of these results are doubtful; see the notes after them.", "structure": {"cell": {"a": 5.213, "b": 13.081, "c": 7.558}, "sites": [["Ti", "2a", 0, 0, 0], ["Ti", "2b", 0.5, 0, 0.485], ["Ti", "4d", 0, 0.1239, 0.3672], ["Ti", "4e", 0.5, 0.1227, 0.1184], ["Ti", "8f", 0.2493, 0.1681, 0.7402], ["Ga", "2a", 0, 0, 0.6366], ["Ga", "2b", 0.5, 0, 0.8484], ["Ga", "4d", 0, 0.1934, 0.0467], ["As", "4e", 0.5, 0.194, 0.4359]], "relaxed_in": "r²SCAN", "starting_structure": "a guess, made by putting other elements into another crystal's structure, and relaxing or resizing it with learned potentials"}, "values": {"sites": {"Ti1": {"Vzz_1e21_V_per_m2": -4.06, "asymmetry": 0.15, "isotope": "49Ti", "quadrupole_coupling_size_MHz": 24.3, "highest_NQR_line_MHz": 5.19}, "Ti2": {"Vzz_1e21_V_per_m2": -1.24, "asymmetry": 0.01, "isotope": "49Ti", "quadrupole_coupling_size_MHz": 7.4, "highest_NQR_line_MHz": 1.58}, "Ti3": {"Vzz_1e21_V_per_m2": -5.23, "asymmetry": 0.53, "isotope": "49Ti", "quadrupole_coupling_size_MHz": 31.3, "highest_NQR_line_MHz": 6.51}, "Ti4": {"Vzz_1e21_V_per_m2": -3.4, "asymmetry": 0.96, "isotope": "49Ti", "quadrupole_coupling_size_MHz": 20.3, "highest_NQR_line_MHz": 3.92}, "Ti5": {"Vzz_1e21_V_per_m2": -2.21, "asymmetry": 0.3, "isotope": "49Ti", "quadrupole_coupling_size_MHz": 13.2, "highest_NQR_line_MHz": 2.8}, "Ga1": {"Vzz_1e21_V_per_m2": 6.13, "asymmetry": 0.6, "isotope": "69Ga", "quadrupole_coupling_size_MHz": 25.3, "highest_NQR_line_MHz": 13.4}, "Ga2": {"Vzz_1e21_V_per_m2": 5.42, "asymmetry": 0.42, "isotope": "69Ga", "quadrupole_coupling_size_MHz": 22.4, "highest_NQR_line_MHz": 11.5}, "Ga3": {"Vzz_1e21_V_per_m2": 6.07, "asymmetry": 0.52, "isotope": "69Ga", "quadrupole_coupling_size_MHz": 25.1, "highest_NQR_line_MHz": 13.1}, "As": {"Vzz_1e21_V_per_m2": 6.9, "asymmetry": 0.71, "Vzz_axis": "along a", "isotope": "75As", "quadrupole_coupling_size_MHz": 51.9, "highest_NQR_line_MHz": 28.0}}}, "ground_state": {"method": "r²SCAN", "program": "dft", "energy_above_hull_meV_per_atom": 0, "magnetic_order": "none"}, "notes_on_the_results": {"notes": ["By Löwdin's projections, As's p orbital along the axis of Vzz holds 1.25 electrons, and the two across it 1.33 each on average. These counts move charge from anions to cations, so they compare only between sites with like neighbours, and to about 0.03 electron. In our tests an imbalance of under 0.2 electron followed the gradient poorly.", "At Ti1, Ti2, Ti3, Ti4, Ti5, Ga1, Ga2 and Ga3, a coarser mesh of k-points may change the gradient by up to a quarter, or by 0.04 × 10²¹ V/m² where it is small.", "Where the asymmetry is near 1, Vzz's sign and axis say little."]}, "run_times": {"this_property": ["r²SCAN single point with electric field gradients, 2 runs (16 atoms): 20 s (360 k-points) and 30 s (720 k-points) on 16 vCPUs (AMD EPYC).", "r²SCAN single point (16 atoms, 360 k-points): 33 s on 16 vCPUs (AMD EPYC).", "Together these used 22 vCPU-minutes."]}}